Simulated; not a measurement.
{"material": "amorphous B₀.₅La₀.₅O₀.₉₁N₀.₃₉ on GaN", "family": "amorphous insulators on GaN and silicon carbide", "design": {"channel": "GaN", "host": "B", "guest": "La", "share": 0.5, "nitrogen": 0.3}, "what": "one periodic stack of amorphous B₀.₅La₀.₅O₀.₉₁N₀.₃₉ and GaN(0001), with two interfaces", "formula": "Ga120La25B25H18N142O51", "method": "Quenched from the melt with the learned potential PET-MAD, and partly relaxed in r²SCAN with the channel's inner planes held. The barriers use this stack's line-up, HSE06 edges for the channel, and dielectric-dependent PBE0 edges for the vibrating glass. The channel is two mirrored halves, whose backs are capped with hydrogen and face each other across a gap.", "check_against_measurements": {"summary": "Barriers for holes were compared with 18 photoemission values from three groups, mostly of simple oxides on GaN. A change of insulator within one group's values was 0.63 eV off, against 1.03 eV for predicting no change, but among the metal oxides alone it was hardly better than predicting no change. Barriers for electrons failed the same check (1.6 eV off, no better than no change), and oxynitrides, the interface's own dipole and the other properties are unchecked.", "properties": {"barrier for holes": {"bar": "missed, with an error in a change of 0.63 eV, where 0.5 was allowed and predicting no change gives 1.03", "least_change_taken_as_resolved": "0.65 eV"}}, "failed": {"barrier for electrons": "an error in a change of 1.63 eV, against a bar of 0.50 and 1.60 for predicting no change"}}, "known_limit": "Against 12 measured cases on GaN and SiC, ten of this method's conduction edges were within about 0.8 eV, as often high as low. MgO's was about 3 eV too low, and that of an oxide of Al and Ti 1.5 eV too high. So a change in the barrier for electrons between insulators was no better than predicting none.", "caveats": ["By our own rule, a cell is partly crystallised if its cations' strongest Bragg peak is over half a perfect crystal's. Glassy ones have 0.15 to 0.4 of it, and some lie between.", "The hybrid's gaps of these glasses can miss those of real films by about 2 eV either way. Silica's is 9.9 eV against a measured 8.9 (Afanas'ev and Stesmans, 2000), and MgO's barriers on GaN are 2.3 eV for holes and 0.1 for electrons, against a measured 1.2 and 2.8 (Supardan and colleagues, 2019)."], "against_photoemission": "This very pair wasn't compared. In the check's La₂O₃ on GaN, the barrier for holes is 0.97 eV below one group's measured value. Nitrogen moves the valence edge, and this design may miss by another amount.", "quench_ps": 13.8, "partly_crystallised": false, "strongest_bragg_peak_of_the_cations": 0.148, "barriers_ev": {"electrons": 1.779, "holes": 0.233}, "r2scan_gap_at_one_k_point_ev": 1.838, "largest_force_left_ev_angstrom": 0.407, "structure_from_learned_potential": {"lattice_angstrom": [[9.567, 5.524, 0.0], [-9.567, 5.524, 0.0], [0.0, 0.0, 47.049]], "sites_fractional": [["Ga", 0.9973, 0.4923, 0.5985], ["Ga", 0.1753, 0.8285, 0.5964], ["Ga", 0.0035, 0.9976, 0.5949], ["Ga", 0.1699, 0.3274, 0.5977], ["Ga", 0.3259, 0.6566, 0.5937], ["Ga", 0.3316, 0.1606, 0.5935], ["Ga", 0.4947, 0.4971, 0.5947], ["Ga", 0.6597, 0.8241, 0.5932], ["Ga", 0.5024, 0.9959, 0.5956], ["Ga", 0.6652, 0.3364, 0.5989], ["Ga", 0.8443, 0.6769, 0.5964], ["Ga", 0.8322, 0.1598, 0.5976], ["N", 0.1591, 0.6551, 0.5817], ["N", 0.3378, 0.9977, 0.5818], ["N", 0.1659, 0.163, 0.5809], ["N", 0.3278, 0.4926, 0.5808], ["N", 0.4973, 0.8287, 0.5808], ["N", 0.4989, 0.3311, 0.5833], ["N", 0.6697, 0.6614, 0.5825], ["N", 0.8313, 0.9925, 0.5834], ["N", 0.6679, 0.1684, 0.5845], ["N", 0.8337, 0.5018, 0.5848], ["N", 0.0106, 0.8349, 0.5821], ["N", 0.0001, 0.3263, 0.5846], ["Ga", 0.1651, 0.6648, 0.5408], ["Ga", 0.3336, 0.9991, 0.5406], ["Ga", 0.1665, 0.167, 0.5403], ["Ga", 0.3318, 0.4987, 0.5402], ["Ga", 0.4993, 0.833, 0.54], ["Ga", 0.5005, 0.3331, 0.5412], ["Ga", 0.6675, 0.6656, 0.5407], ["Ga", 0.8335, 0.9997, 0.541], ["Ga", 0.6668, 0.1673, 0.5419], ["Ga", 0.8339, 0.5003, 0.5422], ["Ga", 0.0018, 0.8336, 0.5408], ["Ga", 0.0009, 0.3331, 0.5422], ["N", 0.0, 0.5, 0.5275], ["N", 0.1667, 0.8333, 0.5275], ["N", 0.0, 0.0, 0.5275], ["N", 0.1667, 0.3333, 0.5275], ["N", 0.3333, 0.6667, 0.5275], ["N", 0.3333, 0.1667, 0.5275], ["N", 0.5, 0.5, 0.5275], ["N", 0.6667, 0.8333, 0.5275], ["N", 0.5, 0.0, 0.5275], ["N", 0.6667, 0.3333, 0.5275], ["N", 0.8333, 0.6667, 0.5275], ["N", 0.8333, 0.1667, 0.5275], ["Ga", 0.0, 0.5, 0.4859], ["Ga", 0.1667, 0.8333, 0.4859], ["Ga", 0.0, 0.0, 0.4859], ["Ga", 0.1667, 0.3333, 0.4859], ["Ga", 0.3333, 0.6667, 0.4859], ["Ga", 0.3333, 0.1667, 0.4859], ["Ga", 0.5, 0.5, 0.4859], ["Ga", 0.6667, 0.8333, 0.4859], ["Ga", 0.5, 0.0, 0.4859], ["Ga", 0.6667, 0.3333, 0.4859], ["Ga", 0.8333, 0.6667, 0.4859], ["Ga", 0.8333, 0.1667, 0.4859], ["N", 0.1667, 0.6667, 0.4723], ["N", 0.3333, 1.0, 0.4723], ["N", 0.1667, 0.1667, 0.4723], ["N", 0.3333, 0.5, 0.4723], ["N", 0.5, 0.8333, 0.4723], ["N", 0.5, 0.3333, 0.4723], ["N", 0.6667, 0.6667, 0.4723], ["N", 0.8333, 1.0, 0.4723], ["N", 0.6667, 0.1667, 0.4723], ["N", 0.8333, 0.5, 0.4723], ["N", 0.0, 0.8333, 0.4723], ["N", 1.0, 0.3333, 0.4723], ["Ga", 0.1667, 0.6667, 0.4307], ["Ga", 0.3333, 1.0, 0.4307], ["Ga", 0.1667, 0.1667, 0.4307], ["Ga", 0.3333, 0.5, 0.4307], ["Ga", 0.5, 0.8333, 0.4307], ["Ga", 0.5, 0.3333, 0.4307], ["Ga", 0.6667, 0.6667, 0.4307], ["Ga", 0.8333, 1.0, 0.4307], ["Ga", 0.6667, 0.1667, 0.4307], ["Ga", 0.8333, 0.5, 0.4307], ["Ga", 0.0, 0.8333, 0.4307], ["Ga", 1.0, 0.3333, 0.4307], ["N", 0.0, 0.5, 0.4171], ["N", 0.1667, 0.8333, 0.4171], ["N", 0.0, 0.0, 0.4171], ["N", 0.1667, 0.3333, 0.4171], ["N", 0.3333, 0.6667, 0.4171], ["N", 0.3333, 0.1667, 0.4171], ["N", 0.5, 0.5, 0.4171], ["N", 0.6667, 0.8333, 0.4171], ["N", 0.5, 0.0, 0.4171], ["N", 0.6667, 0.3333, 0.4171], ["N", 0.8333, 0.6667, 0.4171], ["N", 0.8333, 0.1667, 0.4171], ["Ga", 0.0, 0.5, 0.3755], ["Ga", 0.1667, 0.8333, 0.3755], ["Ga", 0.0, 0.0, 0.3755], ["Ga", 0.1667, 0.3333, 0.3755], ["Ga", 0.3333, 0.6667, 0.3755], ["Ga", 0.3333, 0.1667, 0.3755], ["Ga", 0.5, 0.5, 0.3755], ["Ga", 0.6667, 0.8333, 0.3755], ["Ga", 0.5, 0.0, 0.3755], ["Ga", 0.6667, 0.3333, 0.3755], ["Ga", 0.8333, 0.6667, 0.3755], ["Ga", 0.8333, 0.1667, 0.3755], ["N", 0.1667, 0.6667, 0.3619], ["N", 0.3333, 1.0, 0.3619], ["N", 0.1667, 0.1667, 0.3619], ["N", 0.3333, 0.5, 0.3619], ["N", 0.5, 0.8333, 0.3619], ["N", 0.5, 0.3333, 0.3619], ["N", 0.6667, 0.6667, 0.3619], ["N", 0.8333, 1.0, 0.3619], ["N", 0.6667, 0.1667, 0.3619], ["N", 0.8333, 0.5, 0.3619], ["N", 0.0, 0.8333, 0.3619], ["N", 1.0, 0.3333, 0.3619], ["H", 0.3333, 1.0, 0.3403], ["H", 0.1667, 0.1667, 0.3403], ["H", 0.3333, 0.5, 0.3403], ["H", 0.5, 0.8333, 0.3403], ["H", 0.6667, 0.6667, 0.3403], ["H", 0.6667, 0.1667, 0.3403], ["H", 0.8333, 0.5, 0.3403], ["H", 0.0, 0.8333, 0.3403], ["H", 1.0, 0.3333, 0.3403], ["Ga", 0.0021, 0.5023, 0.0018], ["Ga", 0.1698, 0.8319, 0.0004], ["Ga", 0.0073, 0.0037, 0.9969], ["Ga", 0.1654, 0.3386, 0.0035], ["Ga", 0.3382, 0.6736, 0.0003], ["Ga", 0.3372, 0.1691, 0.0074], ["Ga", 0.487, 0.4917, 0.9973], ["Ga", 0.6711, 0.8317, 0.9992], ["Ga", 0.5017, 0.0021, 0.9962], ["Ga", 0.6767, 0.3422, 0.9976], ["Ga", 0.8307, 0.6646, 0.0069], ["Ga", 0.8303, 0.1643, 0.9966], ["N", 0.1689, 0.6675, 0.0145], ["N", 0.3343, 0.0001, 0.0141], ["N", 0.1686, 0.1692, 0.0139], ["N", 0.3331, 0.5057, 0.0147], ["N", 0.5077, 0.8389, 0.013], ["N", 0.5063, 0.336, 0.013], ["N", 0.6593, 0.6578, 0.0132], ["N", 0.8395, 0.001, 0.0119], ["N", 0.6665, 0.1688, 0.0116], ["N", 0.8368, 0.5027, 0.0156], ["N", 0.0012, 0.8345, 0.012], ["N", 0.9933, 0.3303, 0.0138], ["Ga", 0.1673, 0.6663, 0.0556], ["Ga", 0.3347, 0.9987, 0.0559], ["Ga", 0.1653, 0.1665, 0.0561], ["Ga", 0.3342, 0.5019, 0.0556], ["Ga", 0.5013, 0.8347, 0.0545], ["Ga", 0.5035, 0.3362, 0.0554], ["Ga", 0.6636, 0.6656, 0.0555], ["Ga", 0.8342, 0.0009, 0.054], ["Ga", 0.6665, 0.1663, 0.0537], ["Ga", 0.8334, 0.4986, 0.0566], ["Ga", 0.0018, 0.8354, 0.0554], ["Ga", 0.9975, 0.3319, 0.0553], ["N", 0.0, 0.5, 0.0688], ["N", 0.1667, 0.8333, 0.0688], ["N", 0.0, 0.0, 0.0688], ["N", 0.1667, 0.3333, 0.0688], ["N", 0.3333, 0.6667, 0.0688], ["N", 0.3333, 0.1667, 0.0688], ["N", 0.5, 0.5, 0.0688], ["N", 0.6667, 0.8333, 0.0688], ["N", 0.5, 0.0, 0.0688], ["N", 0.6667, 0.3333, 0.0688], ["N", 0.8333, 0.6667, 0.0688], ["N", 0.8333, 0.1667, 0.0688], ["Ga", 0.0, 0.5, 0.1104], ["Ga", 0.1667, 0.8333, 0.1104], ["Ga", 0.0, 0.0, 0.1104], ["Ga", 0.1667, 0.3333, 0.1104], ["Ga", 0.3333, 0.6667, 0.1104], ["Ga", 0.3333, 0.1667, 0.1104], ["Ga", 0.5, 0.5, 0.1104], ["Ga", 0.6667, 0.8333, 0.1104], ["Ga", 0.5, 0.0, 0.1104], ["Ga", 0.6667, 0.3333, 0.1104], ["Ga", 0.8333, 0.6667, 0.1104], ["Ga", 0.8333, 0.1667, 0.1104], ["N", 0.1667, 0.6667, 0.124], ["N", 0.3333, 1.0, 0.124], ["N", 0.1667, 0.1667, 0.124], ["N", 0.3333, 0.5, 0.124], ["N", 0.5, 0.8333, 0.124], ["N", 0.5, 0.3333, 0.124], ["N", 0.6667, 0.6667, 0.124], ["N", 0.8333, 1.0, 0.124], ["N", 0.6667, 0.1667, 0.124], ["N", 0.8333, 0.5, 0.124], ["N", 0.0, 0.8333, 0.124], ["N", 1.0, 0.3333, 0.124], ["Ga", 0.1667, 0.6667, 0.1656], ["Ga", 0.3333, 1.0, 0.1656], ["Ga", 0.1667, 0.1667, 0.1656], ["Ga", 0.3333, 0.5, 0.1656], ["Ga", 0.5, 0.8333, 0.1656], ["Ga", 0.5, 0.3333, 0.1656], ["Ga", 0.6667, 0.6667, 0.1656], ["Ga", 0.8333, 1.0, 0.1656], ["Ga", 0.6667, 0.1667, 0.1656], ["Ga", 0.8333, 0.5, 0.1656], ["Ga", 0.0, 0.8333, 0.1656], ["Ga", 1.0, 0.3333, 0.1656], ["N", 0.0, 0.5, 0.1792], ["N", 0.1667, 0.8333, 0.1792], ["N", 0.0, 0.0, 0.1792], ["N", 0.1667, 0.3333, 0.1792], ["N", 0.3333, 0.6667, 0.1792], ["N", 0.3333, 0.1667, 0.1792], ["N", 0.5, 0.5, 0.1792], ["N", 0.6667, 0.8333, 0.1792], ["N", 0.5, 0.0, 0.1792], ["N", 0.6667, 0.3333, 0.1792], ["N", 0.8333, 0.6667, 0.1792], ["N", 0.8333, 0.1667, 0.1792], ["Ga", 0.0, 0.5, 0.2208], ["Ga", 0.1667, 0.8333, 0.2208], ["Ga", 0.0, 0.0, 0.2208], ["Ga", 0.1667, 0.3333, 0.2208], ["Ga", 0.3333, 0.6667, 0.2208], ["Ga", 0.3333, 0.1667, 0.2208], ["Ga", 0.5, 0.5, 0.2208], ["Ga", 0.6667, 0.8333, 0.2208], ["Ga", 0.5, 0.0, 0.2208], ["Ga", 0.6667, 0.3333, 0.2208], ["Ga", 0.8333, 0.6667, 0.2208], ["Ga", 0.8333, 0.1667, 0.2208], ["N", 0.1667, 0.6667, 0.2344], ["N", 0.3333, 1.0, 0.2344], ["N", 0.1667, 0.1667, 0.2344], ["N", 0.3333, 0.5, 0.2344], ["N", 0.5, 0.8333, 0.2344], ["N", 0.5, 0.3333, 0.2344], ["N", 0.6667, 0.6667, 0.2344], ["N", 0.8333, 1.0, 0.2344], ["N", 0.6667, 0.1667, 0.2344], ["N", 0.8333, 0.5, 0.2344], ["N", 0.0, 0.8333, 0.2344], ["N", 1.0, 0.3333, 0.2344], ["H", 0.3333, 1.0, 0.2561], ["H", 0.1667, 0.1667, 0.2561], ["H", 0.3333, 0.5, 0.2561], ["H", 0.5, 0.8333, 0.2561], ["H", 0.6667, 0.6667, 0.2561], ["H", 0.6667, 0.1667, 0.2561], ["H", 0.8333, 0.5, 0.2561], ["H", 0.0, 0.8333, 0.2561], ["H", 1.0, 0.3333, 0.2561], ["O", 0.6628, 0.9149, 0.7478], ["N", 0.7239, 0.3875, 0.9589], ["N", 0.4615, 0.5223, 0.634], ["N", 0.3606, 0.6828, 0.6347], ["La", 0.1892, 0.6552, 0.8355], ["O", 0.1995, 0.8324, 0.962], ["La", 0.7966, 0.9371, 0.6622], ["B", 0.3981, 0.1837, 0.715], ["O", 0.4117, 0.8157, 0.8585], ["O", 0.4939, 0.6582, 0.8977], ["O", 0.4253, 0.9716, 0.7643], ["O", 0.8888, 0.7498, 0.6357], ["O", 0.6529, 0.4035, 0.8878], ["O", 0.7938, 0.9489, 0.899], ["La", 0.6972, 0.7044, 0.7359], ["O", 0.5551, 0.0425, 0.88], ["B", 0.045, 0.733, 0.7676], ["La", 0.9965, 0.4094, 0.7664], ["N", 0.2099, 0.2939, 0.6367], ["O", 0.2784, 0.242, 0.8479], ["O", 0.3386, 0.7088, 0.9613], ["O", 0.8299, 0.4991, 0.6916], ["O", 0.7545, 0.3141, 0.8414], ["B", 0.0491, 0.3175, 0.8278], ["La", 0.6143, 0.2049, 0.9263], ["O", 0.9989, 0.8326, 0.7631], ["O", 0.8263, 0.795, 0.8675], ["La", 0.8045, 0.1345, 0.8618], ["B", 0.4024, 0.7566, 0.6954], ["La", 0.7555, 0.5502, 0.8084], ["La", 0.1666, 0.562, 0.9222], ["N", 0.881, 0.1506, 0.7456], ["O", 0.7677, 0.0635, 0.7043], ["B", 0.3554, 0.8122, 0.6353], ["O", 0.7548, 0.7493, 0.6895], ["O", 0.7185, 0.9584, 0.8323], ["La", 0.8412, 0.0107, 0.7922], ["N", 0.9036, 0.2458, 0.8143], ["O", 0.8101, 0.1277, 0.6365], ["B", 0.5131, 0.4182, 0.74], ["La", 0.3555, 0.4107, 0.8034], ["O", 0.9903, 0.5086, 0.9626], ["N", 0.4498, 0.6787, 0.8002], ["O", 0.2724, 0.1345, 0.7022], ["N", 0.7987, 0.7366, 0.9179], ["O", 0.2527, 0.3865, 0.9204], ["O", 0.9418, 0.5983, 0.768], ["O", 0.3826, 0.3973, 0.6765], ["B", 0.8116, 0.8318, 0.8947], ["O", 0.3446, 0.9907, 0.8541], ["O", 0.826, 0.1514, 0.9572], ["N", 0.2362, 0.033, 0.7684], ["O", 0.6178, 0.7743, 0.6333], ["La", 0.2172, 0.9852, 0.9225], ["N", 0.4203, 0.4424, 0.9602], ["B", 0.8628, 0.4342, 0.9483], ["La", 0.7954, 0.2869, 0.665], ["La", 0.0828, 0.6493, 0.6704], ["La", 0.5016, 0.2547, 0.8522], ["N", 0.1537, 0.4428, 0.8142], ["O", 0.2068, 0.2389, 0.7654], ["La", 0.246, 0.357, 0.7179], ["La", 0.3733, 0.7283, 0.7538], ["O", 0.1193, 0.1099, 0.8855], ["O", 0.3116, 0.8143, 0.9205], ["O", 0.8849, 0.41, 0.9198], ["B", 0.4785, 0.662, 0.6357], ["La", 0.5893, 0.2121, 0.7621], ["La", 0.0833, 0.9257, 0.85], ["N", 0.711, 0.7386, 0.7897], ["O", 0.504, 0.1641, 0.7058], ["N", 0.4668, 0.5111, 0.748], ["N", 0.1906, 0.7837, 0.7731], ["N", 0.4139, 0.2597, 0.7422], ["O", 0.0579, 0.0284, 0.9582], ["N", 0.6485, 0.464, 0.726], ["O", 0.4773, 0.9476, 0.6353], ["O", 0.0932, 0.5633, 0.8773], ["B", 0.1573, 0.2088, 0.8632], ["O", 0.4148, 0.1996, 0.9133], ["B", 0.8147, 0.3055, 0.8165], ["La", 0.5511, 0.852, 0.9242], ["O", 0.0396, 0.9919, 0.8004], ["B", 0.759, 0.437, 0.7173], ["B", 0.2838, 0.1772, 0.7598], ["O", 0.1574, 0.3492, 0.9644], ["B", 0.2875, 0.9318, 0.7684], ["N", 0.6887, 0.8049, 0.9602], ["B", 0.3293, 0.8389, 0.9518], ["B", 0.5787, 0.7074, 0.7936], ["B", 0.9024, 0.1836, 0.7155], ["B", 0.0062, 0.8722, 0.6473], ["O", 0.9974, 0.275, 0.6982], ["N", 0.2229, 0.8065, 0.634], ["N", 0.0363, 0.0132, 0.6365], ["La", 0.8899, 0.5891, 0.8847], ["O", 0.793, 0.348, 0.7305], ["O", 0.9741, 0.4668, 0.638], ["La", 0.5064, 0.4621, 0.9139], ["N", 0.465, 0.98, 0.9566], ["La", 0.6437, 0.5301, 0.6685], ["La", 0.579, 0.7296, 0.8516], ["La", 0.3349, 0.0087, 0.6702], ["B", 0.0892, 0.9562, 0.7777], ["B", 0.7531, 0.769, 0.9418], ["O", 0.5584, 0.5156, 0.837], ["O", 0.9681, 0.6689, 0.8354], ["B", 0.7548, 0.0309, 0.7346], ["O", 0.6592, 0.3522, 0.6384], ["N", 0.3067, 0.7938, 0.6953], ["B", 0.2843, 0.3951, 0.9498], ["N", 0.0551, 0.2416, 0.8528], ["O", 0.0691, 0.8604, 0.6708], ["O", 0.0804, 0.8231, 0.8898], ["O", 0.2916, 0.1297, 0.6334], ["O", 0.5243, 0.3092, 0.8003], ["B", 0.434, 0.9468, 0.8645], ["La", 0.9993, 0.156, 0.931], ["B", 0.3435, 0.4008, 0.649], ["O", 0.4911, 0.7187, 0.7016], ["O", 0.7852, 0.3537, 0.792], ["O", 0.194, 0.5163, 0.7391], ["B", 0.176, 0.1472, 0.6378]]}, "structure_after_r2scan": {"lattice_angstrom": [[9.567, 5.524, 0.0], [-9.567, 5.524, 0.0], [0.0, 0.0, 47.049]], "sites_fractional": [["Ga", 0.9938, 0.4924, 0.5989], ["Ga", 0.1705, 0.8284, 0.5972], ["Ga", 0.9989, 0.9972, 0.5958], ["Ga", 0.166, 0.3271, 0.5976], ["Ga", 0.3224, 0.6567, 0.5941], ["Ga", 0.3277, 0.1603, 0.5945], ["Ga", 0.4926, 0.4972, 0.596], ["Ga", 0.6572, 0.8243, 0.5936], ["Ga", 0.499, 0.9961, 0.5965], ["Ga", 0.6628, 0.3377, 0.5992], ["Ga", 0.8411, 0.6765, 0.5975], ["Ga", 0.8284, 0.1574, 0.5988], ["N", 0.1568, 0.6558, 0.5819], ["N", 0.3348, 0.998, 0.5823], ["N", 0.1626, 0.1623, 0.5811], ["N", 0.3261, 0.4936, 0.5812], ["N", 0.4946, 0.8294, 0.5811], ["N", 0.4952, 0.3311, 0.5837], ["N", 0.6667, 0.661, 0.5829], ["N", 0.828, 0.9921, 0.5833], ["N", 0.6651, 0.1681, 0.5849], ["N", 0.8313, 0.5023, 0.5847], ["N", 0.0068, 0.835, 0.5824], ["N", 0.9959, 0.3255, 0.5848], ["Ga", 0.1647, 0.6649, 0.5411], ["Ga", 0.3334, 0.9993, 0.5411], ["Ga", 0.1661, 0.1667, 0.5406], ["Ga", 0.3317, 0.4987, 0.5406], ["Ga", 0.4991, 0.8333, 0.5404], ["Ga", 0.4999, 0.3332, 0.5416], ["Ga", 0.6672, 0.6653, 0.5412], ["Ga", 0.8332, 0.9998, 0.5414], ["Ga", 0.6665, 0.1672, 0.5424], ["Ga", 0.8336, 0.5007, 0.5425], ["Ga", 0.0014, 0.8337, 0.5413], ["Ga", 0.0, 0.3328, 0.5425], ["N", 0.0, 0.5, 0.5275], ["N", 0.1667, 0.8333, 0.5275], ["N", 0.0, 0.0, 0.5275], ["N", 0.1667, 0.3333, 0.5275], ["N", 0.3333, 0.6667, 0.5275], ["N", 0.3333, 0.1667, 0.5275], ["N", 0.5, 0.5, 0.5275], ["N", 0.6667, 0.8333, 0.5275], ["N", 0.5, 0.0, 0.5275], ["N", 0.6667, 0.3333, 0.5275], ["N", 0.8333, 0.6667, 0.5275], ["N", 0.8333, 0.1667, 0.5275], ["Ga", 0.0, 0.5, 0.4859], ["Ga", 0.1667, 0.8333, 0.4859], ["Ga", 0.0, 0.0, 0.4859], ["Ga", 0.1667, 0.3333, 0.4859], ["Ga", 0.3333, 0.6667, 0.4859], ["Ga", 0.3333, 0.1667, 0.4859], ["Ga", 0.5, 0.5, 0.4859], ["Ga", 0.6667, 0.8333, 0.4859], ["Ga", 0.5, 0.0, 0.4859], ["Ga", 0.6667, 0.3333, 0.4859], ["Ga", 0.8333, 0.6667, 0.4859], ["Ga", 0.8333, 0.1667, 0.4859], ["N", 0.1667, 0.6667, 0.4723], ["N", 0.3333, 1.0, 0.4723], ["N", 0.1667, 0.1667, 0.4723], ["N", 0.3333, 0.5, 0.4723], ["N", 0.5, 0.8333, 0.4723], ["N", 0.5, 0.3333, 0.4723], ["N", 0.6667, 0.6667, 0.4723], ["N", 0.8333, 1.0, 0.4723], ["N", 0.6667, 0.1667, 0.4723], ["N", 0.8333, 0.5, 0.4723], ["N", 0.0, 0.8333, 0.4723], ["N", 1.0, 0.3333, 0.4723], ["Ga", 0.1667, 0.6667, 0.4307], ["Ga", 0.3333, 1.0, 0.4307], ["Ga", 0.1667, 0.1667, 0.4307], ["Ga", 0.3333, 0.5, 0.4307], ["Ga", 0.5, 0.8333, 0.4307], ["Ga", 0.5, 0.3333, 0.4307], ["Ga", 0.6667, 0.6667, 0.4307], ["Ga", 0.8333, 1.0, 0.4307], ["Ga", 0.6667, 0.1667, 0.4307], ["Ga", 0.8333, 0.5, 0.4307], ["Ga", 0.0, 0.8333, 0.4307], ["Ga", 1.0, 0.3333, 0.4307], ["N", 0.0, 0.5, 0.4171], ["N", 0.1667, 0.8333, 0.4171], ["N", 0.0, 0.0, 0.4171], ["N", 0.1667, 0.3333, 0.4171], ["N", 0.3333, 0.6667, 0.4171], ["N", 0.3333, 0.1667, 0.4171], ["N", 0.5, 0.5, 0.4171], ["N", 0.6667, 0.8333, 0.4171], ["N", 0.5, 0.0, 0.4171], ["N", 0.6667, 0.3333, 0.4171], ["N", 0.8333, 0.6667, 0.4171], ["N", 0.8333, 0.1667, 0.4171], ["Ga", 0.0, 0.5, 0.3755], ["Ga", 0.1667, 0.8333, 0.3755], ["Ga", 0.0, 0.0, 0.3755], ["Ga", 0.1667, 0.3333, 0.3755], ["Ga", 0.3333, 0.6667, 0.3755], ["Ga", 0.3333, 0.1667, 0.3755], ["Ga", 0.5, 0.5, 0.3755], ["Ga", 0.6667, 0.8333, 0.3755], ["Ga", 0.5, 0.0, 0.3755], ["Ga", 0.6667, 0.3333, 0.3755], ["Ga", 0.8333, 0.6667, 0.3755], ["Ga", 0.8333, 0.1667, 0.3755], ["N", 0.1667, 0.6667, 0.3619], ["N", 0.3333, 1.0, 0.3619], ["N", 0.1667, 0.1667, 0.3619], ["N", 0.3333, 0.5, 0.3619], ["N", 0.5, 0.8333, 0.3619], ["N", 0.5, 0.3333, 0.3619], ["N", 0.6667, 0.6667, 0.3619], ["N", 0.8333, 1.0, 0.3619], ["N", 0.6667, 0.1667, 0.3619], ["N", 0.8333, 0.5, 0.3619], ["N", 0.0, 0.8333, 0.3619], ["N", 1.0, 0.3333, 0.3619], ["H", 0.3333, 1.0, 0.3403], ["H", 0.1667, 0.1667, 0.3403], ["H", 0.3333, 0.5, 0.3403], ["H", 0.5, 0.8333, 0.3403], ["H", 0.6667, 0.6667, 0.3403], ["H", 0.6667, 0.1667, 0.3403], ["H", 0.8333, 0.5, 0.3403], ["H", 0.0, 0.8333, 0.3403], ["H", 1.0, 0.3333, 0.3403], ["Ga", 0.0047, 0.5036, 0.9997], ["Ga", 0.1697, 0.8351, 0.0004], ["Ga", 0.0064, 0.0064, 0.9963], ["Ga", 0.1677, 0.3395, 0.0032], ["Ga", 0.3391, 0.6781, 0.9993], ["Ga", 0.3378, 0.1695, 0.0068], ["Ga", 0.4882, 0.4937, 0.9957], ["Ga", 0.6733, 0.8323, 0.0002], ["Ga", 0.5032, 0.0072, 0.9975], ["Ga", 0.6807, 0.3435, 0.9977], ["Ga", 0.8316, 0.6659, 0.0065], ["Ga", 0.8294, 0.1632, 0.9974], ["N", 0.1691, 0.6692, 0.0139], ["N", 0.3342, 0.0013, 0.0149], ["N", 0.1697, 0.17, 0.014], ["N", 0.3349, 0.5089, 0.014], ["N", 0.5092, 0.8409, 0.0131], ["N", 0.5073, 0.3377, 0.0123], ["N", 0.6596, 0.6572, 0.0135], ["N", 0.8402, 0.0018, 0.0127], ["N", 0.6687, 0.171, 0.0127], ["N", 0.8417, 0.5059, 0.0152], ["N", 0.0011, 0.8371, 0.0121], ["N", 0.9954, 0.3318, 0.0134], ["Ga", 0.167, 0.666, 0.055], ["Ga", 0.3344, 0.999, 0.056], ["Ga", 0.1654, 0.1665, 0.0558], ["Ga", 0.3345, 0.5026, 0.055], ["Ga", 0.5011, 0.8347, 0.0544], ["Ga", 0.5036, 0.3364, 0.0548], ["Ga", 0.6635, 0.6651, 0.0554], ["Ga", 0.8346, 0.0012, 0.0542], ["Ga", 0.6669, 0.1667, 0.054], ["Ga", 0.8344, 0.4991, 0.0561], ["Ga", 0.0017, 0.8358, 0.0551], ["Ga", 0.9976, 0.3324, 0.0548], ["N", 0.0, 0.5, 0.0688], ["N", 0.1667, 0.8333, 0.0688], ["N", 0.0, 0.0, 0.0688], ["N", 0.1667, 0.3333, 0.0688], ["N", 0.3333, 0.6667, 0.0688], ["N", 0.3333, 0.1667, 0.0688], ["N", 0.5, 0.5, 0.0688], ["N", 0.6667, 0.8333, 0.0688], ["N", 0.5, 0.0, 0.0688], ["N", 0.6667, 0.3333, 0.0688], ["N", 0.8333, 0.6667, 0.0688], ["N", 0.8333, 0.1667, 0.0688], ["Ga", 0.0, 0.5, 0.1104], ["Ga", 0.1667, 0.8333, 0.1104], ["Ga", 0.0, 0.0, 0.1104], ["Ga", 0.1667, 0.3333, 0.1104], ["Ga", 0.3333, 0.6667, 0.1104], ["Ga", 0.3333, 0.1667, 0.1104], ["Ga", 0.5, 0.5, 0.1104], ["Ga", 0.6667, 0.8333, 0.1104], ["Ga", 0.5, 0.0, 0.1104], ["Ga", 0.6667, 0.3333, 0.1104], ["Ga", 0.8333, 0.6667, 0.1104], ["Ga", 0.8333, 0.1667, 0.1104], ["N", 0.1667, 0.6667, 0.124], ["N", 0.3333, 1.0, 0.124], ["N", 0.1667, 0.1667, 0.124], ["N", 0.3333, 0.5, 0.124], ["N", 0.5, 0.8333, 0.124], ["N", 0.5, 0.3333, 0.124], ["N", 0.6667, 0.6667, 0.124], ["N", 0.8333, 1.0, 0.124], ["N", 0.6667, 0.1667, 0.124], ["N", 0.8333, 0.5, 0.124], ["N", 0.0, 0.8333, 0.124], ["N", 1.0, 0.3333, 0.124], ["Ga", 0.1667, 0.6667, 0.1656], ["Ga", 0.3333, 1.0, 0.1656], ["Ga", 0.1667, 0.1667, 0.1656], ["Ga", 0.3333, 0.5, 0.1656], ["Ga", 0.5, 0.8333, 0.1656], ["Ga", 0.5, 0.3333, 0.1656], ["Ga", 0.6667, 0.6667, 0.1656], ["Ga", 0.8333, 1.0, 0.1656], ["Ga", 0.6667, 0.1667, 0.1656], ["Ga", 0.8333, 0.5, 0.1656], ["Ga", 0.0, 0.8333, 0.1656], ["Ga", 1.0, 0.3333, 0.1656], ["N", 0.0, 0.5, 0.1792], ["N", 0.1667, 0.8333, 0.1792], ["N", 0.0, 0.0, 0.1792], ["N", 0.1667, 0.3333, 0.1792], ["N", 0.3333, 0.6667, 0.1792], ["N", 0.3333, 0.1667, 0.1792], ["N", 0.5, 0.5, 0.1792], ["N", 0.6667, 0.8333, 0.1792], ["N", 0.5, 0.0, 0.1792], ["N", 0.6667, 0.3333, 0.1792], ["N", 0.8333, 0.6667, 0.1792], ["N", 0.8333, 0.1667, 0.1792], ["Ga", 0.0, 0.5, 0.2208], ["Ga", 0.1667, 0.8333, 0.2208], ["Ga", 0.0, 0.0, 0.2208], ["Ga", 0.1667, 0.3333, 0.2208], ["Ga", 0.3333, 0.6667, 0.2208], ["Ga", 0.3333, 0.1667, 0.2208], ["Ga", 0.5, 0.5, 0.2208], ["Ga", 0.6667, 0.8333, 0.2208], ["Ga", 0.5, 0.0, 0.2208], ["Ga", 0.6667, 0.3333, 0.2208], ["Ga", 0.8333, 0.6667, 0.2208], ["Ga", 0.8333, 0.1667, 0.2208], ["N", 0.1667, 0.6667, 0.2344], ["N", 0.3333, 1.0, 0.2344], ["N", 0.1667, 0.1667, 0.2344], ["N", 0.3333, 0.5, 0.2344], ["N", 0.5, 0.8333, 0.2344], ["N", 0.5, 0.3333, 0.2344], ["N", 0.6667, 0.6667, 0.2344], ["N", 0.8333, 1.0, 0.2344], ["N", 0.6667, 0.1667, 0.2344], ["N", 0.8333, 0.5, 0.2344], ["N", 0.0, 0.8333, 0.2344], ["N", 1.0, 0.3333, 0.2344], ["H", 0.3333, 1.0, 0.2561], ["H", 0.1667, 0.1667, 0.2561], ["H", 0.3333, 0.5, 0.2561], ["H", 0.5, 0.8333, 0.2561], ["H", 0.6667, 0.6667, 0.2561], ["H", 0.6667, 0.1667, 0.2561], ["H", 0.8333, 0.5, 0.2561], ["H", 0.0, 0.8333, 0.2561], ["H", 1.0, 0.3333, 0.2561], ["O", 0.6963, 0.9217, 0.7478], ["N", 0.7351, 0.385, 0.9598], ["N", 0.4532, 0.5209, 0.6352], ["N", 0.3533, 0.6828, 0.635], ["La", 0.1718, 0.6674, 0.8314], ["O", 0.1987, 0.8482, 0.9621], ["La", 0.7627, 0.9182, 0.6671], ["B", 0.393, 0.209, 0.7125], ["O", 0.3823, 0.8283, 0.8564], ["O", 0.455, 0.6822, 0.9004], ["O", 0.4388, 0.9895, 0.766], ["O", 0.8853, 0.7465, 0.6363], ["O", 0.6514, 0.4134, 0.8914], ["O", 0.7809, 0.9652, 0.8994], ["La", 0.7548, 0.715, 0.7408], ["O", 0.5358, 0.0523, 0.8786], ["B", 0.0566, 0.7571, 0.7662], ["La", 0.984, 0.4249, 0.7663], ["N", 0.1986, 0.2937, 0.6368], ["O", 0.2676, 0.2633, 0.8508], ["O", 0.343, 0.728, 0.9611], ["O", 0.8201, 0.4852, 0.6946], ["O", 0.7427, 0.3358, 0.8435], ["B", 0.0286, 0.3224, 0.8271], ["La", 0.6014, 0.2215, 0.9257], ["O", 0.0147, 0.8624, 0.7644], ["O", 0.8089, 0.8225, 0.8647], ["La", 0.7893, 0.152, 0.8622], ["B", 0.4137, 0.7959, 0.6916], ["La", 0.7268, 0.5634, 0.8185], ["La", 0.2095, 0.5954, 0.9167], ["N", 0.9003, 0.1685, 0.7466], ["O", 0.7782, 0.0856, 0.7058], ["B", 0.3467, 0.8121, 0.636], ["O", 0.7429, 0.7325, 0.6926], ["O", 0.6985, 0.9784, 0.8318], ["La", 0.8429, 0.025, 0.7946], ["N", 0.8836, 0.265, 0.8144], ["O", 0.8004, 0.1204, 0.6375], ["B", 0.515, 0.4414, 0.7396], ["La", 0.3335, 0.4165, 0.8067], ["O", 0.9999, 0.5011, 0.9602], ["N", 0.4434, 0.6833, 0.8015], ["O", 0.257, 0.1344, 0.7044], ["N", 0.7615, 0.7356, 0.9135], ["O", 0.2524, 0.3954, 0.9197], ["O", 0.9497, 0.6266, 0.7608], ["O", 0.3599, 0.4032, 0.6779], ["B", 0.7918, 0.8456, 0.8926], ["O", 0.3116, 0.999, 0.8596], ["O", 0.8139, 0.1356, 0.9586], ["N", 0.2531, 0.0555, 0.7711], ["O", 0.6105, 0.7726, 0.6328], ["La", 0.2058, 0.9962, 0.9215], ["N", 0.4285, 0.4541, 0.9578], ["B", 0.8685, 0.4198, 0.9475], ["La", 0.7871, 0.2832, 0.6649], ["La", 0.0676, 0.6478, 0.671], ["La", 0.478, 0.2543, 0.8565], ["N", 0.1366, 0.4522, 0.8159], ["O", 0.2127, 0.254, 0.7679], ["La", 0.2354, 0.366, 0.7207], ["La", 0.3879, 0.7379, 0.7516], ["O", 0.0992, 0.1185, 0.886], ["O", 0.3199, 0.8456, 0.9209], ["O", 0.8749, 0.3806, 0.9192], ["B", 0.4714, 0.6611, 0.6364], ["La", 0.5765, 0.2373, 0.7681], ["La", 0.0559, 0.9261, 0.8517], ["N", 0.7073, 0.746, 0.7939], ["O", 0.5023, 0.2206, 0.6965], ["N", 0.4753, 0.5423, 0.7442], ["N", 0.1985, 0.8021, 0.7745], ["N", 0.4115, 0.2784, 0.7409], ["O", 0.0499, 0.0349, 0.9578], ["N", 0.6536, 0.4723, 0.7302], ["O", 0.4676, 0.949, 0.6361], ["O", 0.0941, 0.5762, 0.8765], ["B", 0.137, 0.2129, 0.8628], ["O", 0.403, 0.2122, 0.9096], ["B", 0.8041, 0.3345, 0.818], ["La", 0.5645, 0.8801, 0.9293], ["O", 0.0511, 0.0121, 0.8028], ["B", 0.7502, 0.4292, 0.7205], ["B", 0.2898, 0.1944, 0.7605], ["O", 0.1646, 0.344, 0.9644], ["B", 0.3001, 0.9495, 0.7701], ["N", 0.6917, 0.8027, 0.9617], ["B", 0.3302, 0.8609, 0.9518], ["B", 0.573, 0.7124, 0.795], ["B", 0.9068, 0.2116, 0.7172], ["B", 0.9962, 0.8725, 0.6481], ["O", 0.9939, 0.3159, 0.7009], ["N", 0.2142, 0.8067, 0.6349], ["N", 0.0276, 0.012, 0.6371], ["La", 0.8899, 0.5841, 0.8878], ["O", 0.7734, 0.3353, 0.735], ["O", 0.9673, 0.4686, 0.6381], ["La", 0.5003, 0.4901, 0.9081], ["N", 0.4658, 0.998, 0.9584], ["La", 0.6193, 0.505, 0.6734], ["La", 0.5549, 0.7567, 0.8518], ["La", 0.3177, 0.0092, 0.6716], ["B", 0.1054, 0.9814, 0.7802], ["B", 0.7397, 0.7664, 0.9401], ["O", 0.5386, 0.5319, 0.8486], ["O", 0.9548, 0.6779, 0.8388], ["B", 0.7783, 0.0447, 0.7355], ["O", 0.6557, 0.3548, 0.6384], ["N", 0.2962, 0.7944, 0.6974], ["B", 0.2887, 0.3992, 0.9487], ["N", 0.0295, 0.2284, 0.8488], ["O", 0.0575, 0.8617, 0.6723], ["O", 0.0488, 0.8239, 0.8939], ["O", 0.2839, 0.1321, 0.634], ["O", 0.5084, 0.3321, 0.806], ["B", 0.4074, 0.9557, 0.8657], ["La", 0.9932, 0.1711, 0.9306], ["B", 0.3288, 0.402, 0.6496], ["O", 0.5299, 0.7985, 0.6914], ["O", 0.7836, 0.3995, 0.795], ["O", 0.1969, 0.5281, 0.7443], ["B", 0.1652, 0.147, 0.6382]]}, "definitions": "The barrier for holes is the channel's valence edge less the insulator's, and that for electrons is the insulator's conduction edge less the channel's. By our own rule, the glass's valence edge passes over one filled level for every 20 anions, which in oxides usually puts it 0.2 to 0.7 eV under the highest, and with nitrogen can put it further. Its conduction edge passes over up to as many empty levels that are spread over fewer than ten atoms.", "run_times": ["r²SCAN and HSE06 on the channel's crystal (4 atoms): 11 s on 16 vCPUs (Intel Xeon).", "melt, quench and vibrations of the glass with PET-MAD, 6 runs (106 atoms): 2,447 to 2,637 s each on 4 vCPUs (AMD EPYC).", "r²SCAN relaxation of the glass in the DFT code, 6 runs (106 atoms): 281 to 1,489 s each on 16 vCPUs (AMD EPYC, Intel Xeon).", "levels of the glass in the DFT code, once with HSE06 and twice with dielectric-dependent PBE0, 6 runs (106 atoms): 204 to 820 s each on 16 vCPUs (AMD EPYC, Intel Xeon).", "melt and quench of the insulator on the channel with PET-MAD, 10 runs (291 atoms): 855 to 1,903 s each on 16 vCPUs (AMD EPYC, Intel Xeon).", "r²SCAN relaxation of the stack in the DFT code, 10 runs (381 atoms): 616 to 1,017 s each on 16 vCPUs (AMD EPYC, Intel Xeon)."]}